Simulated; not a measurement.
{"material": "amorphous Zr₇₀Pb₃₀ oxide", "family": "optical oxide films and glasses", "design": {"base": "Zr", "second": "Pb", "second_percent": 30, "third": null, "third_percent": 0, "fourth": null, "fourth_percent": 0}, "nominal_atomic_percent": {"O": 62.96, "Pb": 11.11, "Zr": 25.93}, "method": "One cell of this glass, which learned potentials quenched from the melt and DFT then relaxed. One cell's values scatter about the glass's. Springs kept the hot anions from pairing. So fast a quench leaves more disorder than a real glass has, and the composition may really crystallise or unmix. VASP then calculated the cells in r²SCAN+rVV10 at one k-point, without spin. A learned potential proposes how the ions follow a strain or a field, and directions in which it slides are pinned. That can leave one cell's modulus a fifth too high. The moduli are Voigt's averages, an upper bound. Neighbours are counted within 1.32 times the cation's usual distance to its three nearest anions, and their means are over the cations. The mean bond length averages each kind of bond's median. The formation energy is from the elements' crystals and molecules, with no correction. The electrons' responses are plain r²SCAN's. The spectrum is of independent electrons on a finer mesh, with the empty bands raised by HSE06's shift. Tauc's line is fitted where α is 30,000 to 200,000 per cm, and no gap is given where it ends well below the cells' lowest transitions. The index is at 633 nm, from ε∞ in a finite field, with that spectrum's dispersion.", "check_against_measurements": {"summary": "Against measurements on dense films and bulk glasses of oxides and oxynitrides, this method's mean error, and its root-mean-square error in a change, were: density 1% low and 5% (45 cases); Young's modulus 18% low and 21% (29 cases); index 1% high and 3% (34 cases); dielectric constant κ 3% low and 37% (76 cases); Tauc gap 13% low and 23% (31 cases, and 1 with no value). Over amorphous materials of all sorts, they were 1% high and 2% for 50 bond lengths, and 1% high and 13% for 53 coordination numbers. No formation energy or thermal conductivity was compared.", "properties": {"density": {"bar": "met", "least_change_taken_as_resolved": "12%"}, "Young's modulus": {"bar": "missed, with an error in a change of 21% (23% among films), against a bar of 11% and 64% for predicting no change", "least_change_taken_as_resolved": "26%"}, "refractive index": {"bar": "missed, with an error in a change of 4.1% among films, against a bar of 3.5% and 19% for predicting no change", "least_change_taken_as_resolved": "7%"}, "dielectric constant κ": {"bar": "missed, with an error in a change of 37% (45% among films), against a bar of 15% and 90% for predicting no change", "least_change_taken_as_resolved": "57%"}, "Tauc gap": {"bar": "missed, with an error in a change of 23%, against a bar of 9% and 39% for predicting no change", "least_change_taken_as_resolved": "26%"}, "mean bond length": {"bar": "missed, with an error in a change of 2.7% among films, against a bar of 2% and 22% for predicting no change", "least_change_taken_as_resolved": "4%"}, "mean coordination number": {"bar": "missed, with an error in a change of 13% (15% among films), against a bar of 10% and 69% for predicting no change", "least_change_taken_as_resolved": "17%"}}}, "known_limit": "In the comparison with measurements, five of nine films with much La or Zr had a calculated κ of 1.6 to 1.8 times the measured one, though two of LaLuO₃ had a third too little. So a rise in κ that comes from adding either may not be real.", "atoms_in_the_cell": {"O": 63, "Pb": 11, "Zr": 26}, "density_g_per_cm3": 6.555, "youngs_modulus_gpa": 95.116, "mean_coordination": 6.0, "mean_bond_length_angstrom": 2.209, "formation_energy_ev_per_atom": -3.123, "static_dielectric_constant": 23.08, "refractive_index": 2.282, "tauc_gap_ev": 3.442, "bulk_modulus_gpa": 83.082, "shear_modulus_gpa": 36.326, "electronic_dielectric_constant": 4.949, "hse06_gap_between_levels_at_gamma_ev": 3.443, "failures": [], "structure_from_the_learned_potential": {"cubic_cell_side_angstrom": 11.275, "positions_angstrom": {"O": [[1.589, 1.176, 4.302], [0.32, 9.139, 9.227], [8.713, 3.65, 5.034], [0.248, 10.012, 3.864], [0.881, 6.716, 10.618], [11.155, 0.567, 6.355], [2.749, 2.828, 6.63], [3.141, 6.177, 1.143], [2.997, 3.186, 3.844], [6.424, 7.542, 2.423], [3.113, 3.705, 0.148], [6.386, 2.556, 0.008], [3.474, 8.499, 6.307], [3.919, 8.646, 1.894], [2.074, 7.457, 8.272], [1.746, 4.917, 2.652], [10.813, 2.957, 7.724], [8.819, 5.675, 6.839], [7.379, 4.498, 2.752], [2.722, 5.395, 6.193], [10.325, 1.802, 3.841], [9.875, 5.781, 9.606], [2.105, 10.972, 10.6], [9.039, 8.669, 10.841], [4.874, 11.106, 2.527], [7.106, 10.459, 0.883], [2.57, 10.791, 7.573], [0.231, 5.986, 6.97], [2.666, 7.52, 4.17], [7.996, 3.029, 7.637], [6.477, 8.074, 10.908], [9.049, 9.252, 5.701], [2.276, 0.028, 2.145], [8.163, 6.293, 0.563], [4.855, 0.252, 11.054], [7.302, 4.888, 9.697], [0.03, 6.97, 4.584], [6.345, 9.114, 6.436], [1.635, 4.397, 9.108], [5.443, 5.284, 1.155], [6.954, 6.984, 8.249], [7.55, 1.449, 2.816], [9.831, 7.79, 2.101], [0.631, 9.062, 6.366], [8.576, 6.888, 4.523], [4.526, 9.292, 8.663], [3.585, 10.876, 5.064], [8.237, 0.993, 5.925], [0.134, 3.763, 5.433], [9.352, 7.939, 8.143], [10.362, 4.563, 3.236], [4.597, 2.337, 2.086], [5.629, 0.586, 7.556], [5.149, 2.041, 4.99], [4.268, 6.263, 10.064], [6.442, 6.178, 5.811], [8.602, 9.7, 3.023], [5.539, 3.786, 6.966], [8.944, 3.505, 0.994], [4.771, 5.108, 3.858], [10.807, 0.131, 0.896], [3.364, 8.728, 10.846], [0.808, 2.315, 1.837]], "Pb": [[6.519, 10.172, 9.91], [9.482, 3.438, 9.458], [7.277, 10.781, 4.373], [0.792, 1.553, 10.96], [9.976, 10.167, 7.702], [4.494, 6.98, 7.844], [4.537, 8.7, 4.019], [10.339, 5.621, 1.089], [1.57, 7.214, 2.383], [4.466, 2.361, 10.056], [11.165, 9.187, 0.279]], "Zr": [[1.307, 4.037, 7.214], [4.798, 7.288, 0.568], [1.755, 7.331, 5.982], [3.744, 4.289, 2.091], [0.885, 3.359, 3.524], [1.488, 10.826, 5.789], [7.955, 8.576, 1.37], [4.604, 10.184, 6.867], [7.156, 4.437, 0.507], [6.514, 1.944, 6.513], [3.499, 10.387, 0.848], [8.22, 7.009, 9.846], [0.023, 7.073, 8.769], [9.906, 2.189, 6.044], [3.634, 1.148, 3.62], [7.865, 7.721, 6.474], [2.41, 9.446, 9.156], [10.057, 5.425, 5.232], [4.027, 3.918, 5.524], [10.054, 8.574, 4.022], [0.285, 0.426, 2.741], [6.172, 0.997, 1.418], [2.507, 5.504, 10.524], [8.822, 3.035, 3.007], [6.611, 5.992, 3.747], [7.126, 4.93, 7.571]]}}, "structure_relaxed_by_dft": {"cubic_cell_side_angstrom": 11.276, "positions_angstrom": {"O": [[1.599, 1.172, 4.308], [0.319, 9.125, 9.244], [8.714, 3.643, 5.031], [0.282, 10.0, 3.89], [0.866, 6.744, 10.648], [11.155, 0.563, 6.334], [2.744, 2.834, 6.647], [3.138, 6.185, 1.124], [3.003, 3.189, 3.847], [6.44, 7.555, 2.416], [3.118, 3.729, 0.126], [6.388, 2.566, 11.273], [3.408, 8.536, 6.335], [3.924, 8.641, 1.9], [2.077, 7.418, 8.313], [1.759, 4.92, 2.659], [10.814, 2.944, 7.724], [8.815, 5.663, 6.837], [7.379, 4.495, 2.75], [2.716, 5.4, 6.194], [10.342, 1.805, 3.832], [9.876, 5.777, 9.625], [2.114, 10.953, 10.604], [9.056, 8.666, 10.846], [4.88, 11.114, 2.515], [7.114, 10.466, 0.875], [2.567, 10.803, 7.573], [0.214, 5.983, 6.968], [2.664, 7.493, 4.188], [7.997, 3.024, 7.628], [6.486, 8.082, 10.901], [9.024, 9.254, 5.698], [2.272, 0.019, 2.141], [8.161, 6.298, 0.565], [4.86, 0.253, 11.042], [7.321, 4.874, 9.697], [0.029, 6.976, 4.585], [6.305, 9.091, 6.444], [1.57, 4.432, 9.126], [5.444, 5.291, 1.168], [6.942, 6.977, 8.253], [7.549, 1.451, 2.814], [9.838, 7.788, 2.106], [0.593, 9.059, 6.414], [8.579, 6.895, 4.525], [4.528, 9.297, 8.66], [3.589, 10.857, 5.044], [8.235, 0.986, 5.91], [0.134, 3.761, 5.44], [9.34, 7.928, 8.146], [10.37, 4.559, 3.242], [4.578, 2.336, 2.06], [5.633, 0.594, 7.568], [5.14, 2.029, 4.985], [4.298, 6.262, 10.057], [6.447, 6.172, 5.808], [8.646, 9.734, 3.011], [5.538, 3.787, 6.953], [8.944, 3.51, 0.992], [4.777, 5.111, 3.855], [10.798, 0.131, 0.905], [3.371, 8.72, 10.843], [0.842, 2.305, 1.842]], "Pb": [[6.527, 10.193, 9.88], [9.479, 3.431, 9.484], [7.28, 10.787, 4.357], [0.808, 1.558, 10.966], [10.002, 10.152, 7.704], [4.504, 6.99, 7.832], [4.53, 8.683, 4.048], [10.359, 5.627, 1.079], [1.569, 7.215, 2.383], [4.464, 2.366, 10.029], [11.195, 9.179, 0.279]], "Zr": [[1.292, 4.042, 7.225], [4.814, 7.291, 0.571], [1.741, 7.327, 5.988], [3.742, 4.294, 2.083], [0.887, 3.352, 3.528], [1.486, 10.82, 5.776], [7.97, 8.591, 1.372], [4.587, 10.217, 6.872], [7.159, 4.446, 0.509], [6.518, 1.944, 6.503], [3.505, 10.381, 0.851], [8.217, 7.021, 9.847], [0.018, 7.059, 8.778], [9.91, 2.183, 6.049], [3.636, 1.147, 3.61], [7.849, 7.721, 6.481], [2.416, 9.438, 9.153], [10.057, 5.428, 5.228], [4.013, 3.924, 5.527], [10.055, 8.578, 4.033], [0.282, 0.415, 2.745], [6.177, 1.002, 1.401], [2.506, 5.541, 10.503], [8.822, 3.038, 3.006], [6.612, 5.998, 3.739], [7.125, 4.922, 7.574]]}}, "run_times": ["melt and quench on the learned potential PET-MAD-S 1.6 (with VASP's single points, to correct its pressure), 6 runs (100 to 102 atoms): 3,357 to 5,413 s each on 4 vCPUs (AMD EPYC, Intel Xeon).", "r²SCAN+rVV10 relaxation in VASP, 6 runs (100 to 102 atoms): 335 to 1,082 s each on 16 vCPUs (AMD EPYC, Intel Xeon).", "r²SCAN response to a field in VASP, 4 runs (100 atoms): 1,357 to 2,713 s each on 16 vCPUs (AMD EPYC, Intel Xeon).", "r²SCAN response to a field in VASP (again, by damped steps, as the Born charges had missed their sum rule), 4 runs (100 atoms): 3,363 to 4,603 s each on 16 vCPUs (AMD EPYC, Intel Xeon).", "r²SCAN+rVV10 force constants in VASP, 4 runs (100 atoms): 366 to 719 s each on 16 vCPUs (AMD EPYC).", "r²SCAN+rVV10 elastic constants in VASP, 6 runs (100 to 102 atoms): 722 to 1,812 s each on 16 vCPUs (AMD EPYC).", "HSE06 levels in VASP, 4 runs (100 atoms): 278 to 522 s each on 16 vCPUs (AMD EPYC, Intel Xeon).", "r²SCAN optical spectrum in VASP, 4 runs (100 atoms): 663 to 1,465 s each on 16 vCPUs (AMD EPYC, Intel Xeon)."]}